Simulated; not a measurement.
{"material": "amorphous Co₆₁Fe₂₃P₁₆", "nominal_atomic_percent": {"Co": 61.0, "Fe": 23.0, "P": 16.0}, "how_its_cells_were_made": "The learned potential PET-OMat-S 1.0 cooled 4 melts of about 100 atoms (starting temperature 1600 to 1800 K) at 18 to 20 K/ps, with its pressure corrected to DFT's, to 45% of their starting temperature, and then to 300 K in a few ps. VASP, in r²SCAN at one k-point, with collinear spin from a ferromagnetic start, then relaxed each glass's atoms and volume at 0 K. So fast a quench leaves more disorder than a real glass has, and the composition may really crystallise or unmix.", "cell": "Number 4 of 4. One cell's values scatter about the glass's.", "atoms_in_the_cell": {"Co": 62, "Fe": 23, "P": 16}, "structure": {"method": "A learned potential's quench, relaxed in r²SCAN by VASP.", "cubic_cell_side_angstrom": 10.423, "positions_angstrom": {"Co": [[2.6, 5.84, 0.5], [4.21, 8.15, 7.27], [8.09, 6.64, 4.42], [9.51, 3.38, 2.61], [6.93, 2.55, 3.77], [4.35, 2.02, 2.99], [7.28, 0.42, 5.28], [0.97, 9.71, 10.34], [9.88, 8.14, 0.85], [8.79, 1.05, 8.78], [5.77, 8.15, 2.83], [1.18, 7.35, 9.96], [0.61, 3.49, 4.82], [3.59, 4.43, 2.03], [9.91, 8.98, 8.44], [1.67, 9.64, 3.78], [1.0, 0.44, 7.97], [7.14, 4.76, 3.01], [0.77, 2.91, 8.66], [4.59, 0.73, 0.76], [2.55, 5.06, 4.68], [10.21, 5.37, 0.9], [4.13, 4.29, 6.74], [9.78, 10.01, 4.45], [8.03, 8.81, 9.92], [6.27, 8.15, 5.64], [4.85, 2.33, 9.45], [3.03, 2.87, 5.19], [5.4, 2.3, 5.56], [9.18, 1.92, 4.82], [3.75, 6.6, 3.25], [6.17, 0.4, 2.51], [7.59, 4.99, 8.2], [1.78, 4.49, 6.88], [3.07, 5.99, 8.28], [6.24, 1.41, 7.77], [1.3, 1.04, 5.48], [10.2, 7.77, 3.48], [0.11, 6.95, 7.53], [3.16, 9.35, 0.16], [1.83, 7.97, 1.86], [4.42, 6.33, 5.64], [5.64, 9.0, 0.46], [9.86, 4.38, 7.09], [3.62, 8.59, 5.0], [9.42, 0.23, 6.62], [2.24, 6.87, 6.35], [7.82, 7.48, 7.85], [2.96, 3.77, 9.12], [5.26, 4.8, 9.78], [2.58, 1.27, 9.72], [6.78, 0.69, 10.19], [2.09, 8.57, 8.3], [2.06, 2.99, 3.01], [5.03, 10.32, 6.4], [8.73, 4.23, 4.85], [8.48, 0.77, 2.87], [3.85, 9.74, 2.65], [7.24, 2.95, 9.58], [0.97, 5.25, 9.09], [9.51, 2.8, 0.26], [9.19, 6.63, 9.61]], "Fe": [[0.41, 1.44, 3.19], [5.59, 6.27, 7.71], [7.97, 7.01, 1.74], [2.2, 0.7, 1.73], [4.84, 4.24, 3.99], [1.34, 3.53, 0.74], [8.93, 8.36, 5.97], [9.13, 0.28, 0.67], [7.83, 8.94, 3.78], [0.96, 8.9, 6.06], [7.89, 2.73, 6.66], [0.21, 6.02, 5.19], [4.49, 10.26, 8.82], [1.34, 5.42, 2.7], [3.27, 1.96, 7.44], [4.18, 7.35, 9.68], [7.4, 9.85, 7.55], [3.44, 0.66, 4.66], [6.53, 4.7, 5.7], [5.49, 5.9, 1.57], [6.76, 6.68, 9.98], [7.8, 4.74, 0.68], [5.73, 3.24, 1.4]], "P": [[2.84, 10.09, 6.78], [5.92, 3.63, 7.8], [0.41, 1.29, 9.99], [10.4, 2.3, 6.72], [7.76, 2.27, 1.41], [5.97, 8.47, 8.7], [4.01, 7.77, 1.47], [7.49, 9.28, 1.57], [9.38, 4.32, 9.25], [1.91, 7.42, 4.15], [5.95, 6.39, 4.04], [5.47, 9.83, 4.31], [8.5, 5.96, 6.43], [3.47, 2.62, 0.84], [9.35, 5.57, 3.0], [0.19, 9.69, 2.22]]}}, "density": {"method": "The volume that VASP's r²SCAN gave after the learned potential's quench.", "known_error": "Against 31 measured amorphous metals it was 3% high on average, and its root-mean-square error in a change was 9%.", "g_per_cm3": 7.97}}